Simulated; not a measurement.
{"fragment": "CH2", "formula": "CH2", "covered_by": "(EtCp)*, 4 in the cell, or 2.3 a nm²", "abbreviations": {"EtCp": "ethylcyclopentadienyl, C7H9"}, "face": "Mo(110)", "about": "Part of a network of reactions for the thermal atomic layer deposition of Mo on itself. The slab was cut from the crystal at rev-vdW-DF2's lattice (a = 3.149 Å), and is 6.7 Å thick, with its lowest 50% of atoms held. In rev-vdW-DF2's tests of this slab with Cl, CO and an adatom, a finer k-mesh than the energies' moved an energy of adsorption by up to 0.03 eV (1.5%), a wider cell (where the site was the same) by 0.02 eV (0.8%), and more held layers by 0.02 eV (0.9%), where the percentages are of those energies' mean size. ", "method": "Plane-wave PAW DFT in our DFT code. rev-vdW-DF2 made the structures and vibrations, from starts that learned potentials proposed, and r²SCAN+rVV10, optB88-vdW and RPBE are single points on those structures. optB88-vdW is close kin to rev-vdW-DF2, so their agreement shows little. RPBE has no dispersion, so it binds large fragments too weakly, to the slab and to each other. A star marks what is adsorbed. Energies are electronic, with no zero-point energy unless they say so. PET-MAD ran with D3 dispersion. The slab is Mo100, with its lowest 50 atoms held, in a cell of 1.75 nm² by 25 Å, with a dipole correction. Its k-mesh is 2×2 shifted for structures and 3×3 for energies, which are extrapolated from a Gaussian smearing of 0.2 eV. Each energy had a search for lower electronic states. rev-vdW-DF2's also tested for a magnet, and the other methods have spin only where it found one. In a bond or a structure the slab's atoms are marked (s) and the layer's (l), and z is from the slab's highest atom under the layer alone. Atoms count as bonded within 1.22 times the sum of their covalent radii plus 0.1 Å, and hollows of different stacking aren't told apart. Wavenumbers are with the slab held still, so by the reduced mass the stretch of a bond to one of its atoms is too low, by up to about half where that atom is much the lighter. The layer is held still too, so the stretch of a heavy atom's bond to one of its light atoms can be several times too low. The layer's copies are spectators, and whatever the equation names is added to them. Every structure has that same count, which stay whole on the slab but are arranged anew, and its energy is taken against the layer alone, as its own search arranged it, which needn't be the lowest way. What is added can squeeze the spectators into the rest of a small cell, which can cost more than on a wide face at this coverage. Only a metal atom that is added, bare or in a complex, may bond to spectators, and not if one of its ligands is their like. Any other bond to one counts as another species, and so as another step. Whether such a layer would form, or last at a process's temperature, isn't tested here.", "the_layer_alone_in_rev-vdW-DF2": {"copies_by_their_bonds": {"C to 1 Mo; C to 2 Mo (×4)": 3, "C to 1 Mo (×2); C to 2 Mo; C to 3 Mo (×2)": 1}}, "known_errors": ["Against 9 binding energies of H, O and small molecules on Ru, Rh and Ir, derived from measurements, the mean absolute error was 0.33 eV (29% of the mean size) in rev-vdW-DF2, 0.49 (43%) in r²SCAN+rVV10, 0.33 (29%) in optB88-vdW and 0.29 (25%) in RPBE. In rev-vdW-DF2, all of them were too strong. RPBE's error is mostly that of NH₃ and two alkanes, which it binds too weakly or not at all. In rev-vdW-DF2, 7 differences between them of over 0.2 eV (0.61 on average) were 25% off, and 100% had the right sign. So rev-vdW-DF2 missed our pass mark (0.2 eV and 25%, with differences under 50% off and 85% right in sign). Trends between faces are barely tested. No measured case had a halogen, a precursor or a large ligand, or was on Mo or a compound.", "That check is of clean faces. Among spectators only two values were checked, water's binding among O on Ru and CO's barrier to burning among O on Rh (with 0.44 of a layer, against the measured 0.5), and the mean absolute error was 0.18 eV (20% of the mean size) in rev-vdW-DF2, 0.33 (37%) in r²SCAN+rVV10, 0.18 (21%) in optB88-vdW and 0.27 (30%) in RPBE. These are too few for a pass.", "A lower arrangement may exist. A fragment that is no step's reactant has seldom had such a start.", "Of 161 random states and tops on covered faces, a search twice as long from another seed found one lower by over 0.1 eV for 29 (18%), by 1.12 eV at most, and only a higher one for 25. It found one for 1 of the 2 that had none.", "In 14 random cases with no spin in the narrower cells, VASP's r²SCAN+rVV10 gave the saddles' heights over their two ends within 0.008 eV of this program's on average (1.0% of their mean size), and 0.04 eV at worst."], "search": "The learned potential PET-MAD relaxed 73 starts, and then 32 changes to the lowest. Some were set aside, as a spectator broke up (20 starts). Another learned potential relaxed the lowest again. DFT relaxed 4 of the proposed structures.", "reaction": "CH4(g) → CH2* + H2(g)", "its_energy_eV": {"covered": {"rev-vdW-DF2": 0.32, "r²SCAN+rVV10": 0.26, "optB88-vdW": 0.37, "RPBE": 1.18, "range": "0.92 eV, 173% of their mean size (0.11 eV without RPBE)", "signs": "agree"}, "clean": {"rev-vdW-DF2": 0.24, "r²SCAN+rVV10": 0.19, "optB88-vdW": 0.3, "RPBE": 0.71}}, "rise_from_the_clean_face_eV": {"rev-vdW-DF2": 0.08, "r²SCAN+rVV10": 0.06, "optB88-vdW": 0.07, "RPBE": 0.47, "range": "0.41 eV, 241% of their mean size (0.02 eV without RPBE)", "signs": "agree"}, "in_rev-vdW-DF2": {"bonded": "C to 3 Mo; H to 1 Mo", "bonded_on_the_clean_face": "C to 3 Mo; H to 1 Mo", "bonds_to_the_slab_Å": {"C1–Mo(s)": [2.17, 2.25, 2.25], "H2–Mo(s)": [1.97]}, "own_bonds_Å": {"C1–H2": 1.17, "C1–H3": 1.11}, "bader_charge_e": -0.82, "bader_charges_e": {"C1": -0.79, "H2": -0.06, "H3": 0.02}, "work_function_eV": {"the_layer_alone": 3.34, "with_it": 3.39}, "wavenumbers_cm-1": "227 340 375 491 623 670 1469 2249 2901", "to_the_nearest_spectators_Å": ["H3–H(l) 2.34", "H2–H(l) 2.39", "C1–H(l) 2.55"], "structure_Å": "C1 0.00 0.00 1.36; H2 0.02 1.13 1.68; H3 -0.14 -0.45 2.36; Mo(s) -1.22 -1.01 -0.13; Mo(s) 1.53 -1.01 0.04; Mo(s) 0.59 1.55 -0.16; H(l) -2.07 0.00 3.59; H(l) 1.86 2.17 2.80; H(l) 2.26 -0.19 2.52"}, "notes": ["Some of the clean face's values are from a cell of another width."], "run_times": ["a search for a fragment's layers with the learned potential PET-MAD (244 atoms): 8,285 s on 16 vCPUs (AMD EPYC).", "anneals by molecular dynamics, and relaxations with a learned potential, and not DFT (164 atoms): 132 s on one shared H100.", "relaxations with a learned potential, and not DFT, 2 runs (164 to 167 atoms): 2 s each on one shared H100.", "rev-vdW-DF2 relaxation of a slab in our DFT code, 9 runs (164 to 167 atoms): 238 to 925 s each on 16 vCPUs (AMD EPYC).", "a run of our DFT code that needed more memory (164 atoms): 347 s on 16 vCPUs (AMD EPYC).", "rev-vdW-DF2 single point on a slab in our DFT code, with a search for lower electronic states (164 atoms): 299 s on 32 vCPUs (AMD EPYC).", "a search for a fragment's poses with the learned potential PET-MAD (103 atoms): 98 s on 16 vCPUs (Intel Xeon).", "a search for a fragment's poses among spectators with the learned potential PET-MAD (167 atoms): 457 s on 16 vCPUs (AMD EPYC).", "rev-vdW-DF2 single point on a slab in our DFT code, with a search for lower electronic states, 3 runs (164 to 167 atoms): 218 to 1,869 s each on 16 vCPUs (Intel Xeon).", "r²SCAN+rVV10 single point on a slab in our DFT code, with a search for lower electronic states, 2 runs (164 to 167 atoms): 633 to 674 s each on 16 vCPUs (Intel Xeon).", "optB88-vdW single point on a slab in our DFT code, with a search for lower electronic states, 2 runs (164 to 167 atoms): 125 to 138 s each on 16 vCPUs (AMD EPYC).", "RPBE single point on a slab in our DFT code, with a search for lower electronic states, 2 runs (164 to 167 atoms): 131 to 348 s each on 16 vCPUs (AMD EPYC, Intel Xeon).", "rev-vdW-DF2 force constants of an adsorbate by finite differences in our DFT code (167 atoms): 677 s on 16 vCPUs (AMD EPYC)."]}